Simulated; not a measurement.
{"formula": "Li3BN2", "space_group": "P2_1/c", "property": "point defect", "of": {"defect": "Si on B's site"}, "method": {"name": "HSE06 supercell at one k-point, with the atoms held where r²SCAN left them after a search in PBEsol, and corrected for its size", "program": "VASP 6.6.1, with our DFT code for the band gap and the permittivities, and pydefect 0.10.1 for the correction"}, "notes": ["Charges from +1 to −3 were calculated, in a supercell of 96 atoms whose images lie 9.7 Å apart. There, at one mean-value k-point, away from Γ, VASP relaxed 20 defect structures with PBEsol, and then, with r²SCAN, the best at each charge that the defect held. A relaxation stops, often at its first step in the second functional, once it is predicted to gain under 4 meV more in the first or 8 meV in the second, and that gain is counted. One that runs out of steps may have up to 50 meV left. The size correction (after Kumagai and Oba) uses a static permittivity of 7.7 to 11.2 by axis.", "Only the nearest neighbours are listed, so longer bonds may be left out.", "The remaining notes are on the crystal's structure and ground state.", "The gap in r²SCAN is typically 20 to 30% too narrow, by our tests."], "caution": "Some of these results are doubtful; see the notes after them.", "structure": {"cell": {"a": 5.105, "b": 7.039, "c": 6.722, "beta": 112.85}, "sites": [["Li", "4e", 0.2428, 0.2078, 0.3136], ["Li", "4e", 0.2487, 0.5126, 0.1247], ["Li", "4e", 0.2503, 0.5167, 0.5012], ["B", "4e", 0.2851, 0.6803, 0.8239], ["N", "4e", 0.0652, 0.5618, 0.7813], ["N", "4e", 0.4938, 0.2032, 0.1338]], "relaxed_in": "r²SCAN", "starting_structure": "a calculated one from the Materials Project"}, "values": {"host_band_gap_eV": 4.7, "stable_charges": [1, -1, -2], "transition_levels": [{"charges": "+1/-1", "above_valence_band_eV": 2.81, "below_conduction_band_eV": 1.9}, {"charges": "-1/-2", "above_valence_band_eV": 4.63, "below_conduction_band_eV": 0.07}]}, "ground_state": {"method": "r²SCAN", "program": "our DFT code", "energy_above_hull_meV_per_atom": 0, "magnetic_order": "none"}, "notes_on_the_results": {"notes": ["VASP then ran HSE06 on five of the defect's structures and on the perfect cell, with the atoms held. Those are the states that were stable in r²SCAN or might become so, and the hybrid hasn't tested any other charge. The valence-band top is the perfect cell's highest level, moved by r²SCAN's step from its k-point to the true top, and the gap of 4.7 eV is HSE06's by our DFT code.", "As the Fermi level rises through the gap, the defect's charge goes from +1 to −1, then −2. (+1/−1) lies 2.81 eV above the valence-band top and 1.90 eV below the conduction-band bottom. It takes more than one electron at once (negative U), and there the charge 0 lies 0.17 eV higher. (−1/−2) lies 4.63 eV above the valence-band top and 0.07 eV below the conduction-band bottom.", "Counting from the valence-band top, the study from r²SCAN's energies, in the same gap, has (+1/−1) at 2.81 eV; (−1/−2) at 4.65 eV.", "At a charge of +1, it has 3 N at 1.63 to 1.81 Å, where B had 2 N at 1.34 Å, and lies 0.7 Å off the site, and one N atom has moved 0.9 Å towards the defect's site. At a charge of −1, it has 2 N at 1.66 Å, where B had 2 N at 1.34 Å, and lies 0.4 Å off the site. At a charge of −2, with one unpaired electron and 50% of the atoms' spin on one Si and two N, it has 2 N at 1.70 Å, where B had 2 N at 1.34 Å, and lies 0.4 Å off the site.", "That near the conduction-band bottom, and at so high a charge, (−1/−2) may not lie in the gap at all, given the error of the correction for the cell's size.", "In the study in r²SCAN, the last electron at a charge of −2 is bound hardly more deeply, if at all, than one that traps itself in the perfect crystal, which gains perhaps 0.42 eV with its self-interaction avoided. So it may belong or pass to the host, and that charge may not be stable. HSE06 often makes so wide a gap too narrow, by a few tenths of an eV or, in the widest, by over 2 eV, so levels may lie further from one edge or both than is given, and one just inside the true gap may be missed."], "on_the_method": {"known_error": "Twenty donors' levels were 0.13 eV from measured ones on average, but the eight deeper than 0.1 eV were 0.3 off and the worst 1.2."}}, "run_times": {"this_property": ["Our DFT code, r²SCAN single point (24 atoms, 48 k-points): 10 s on 4 vCPUs (Intel Xeon).", "Our DFT code, HSE06 single point with band energies (24 atoms, 24 k-points, bands at 3 k-points): 40 s on 16 vCPUs (AMD EPYC).", "Our DFT code, r²SCAN single point with band energies (24 atoms, 90 k-points, bands at 4 k-points): 18 s on 4 vCPUs (AMD EPYC).", "Our DFT code, r²SCAN DFPT Γ-point phonons, permittivity and Born charges with their ground state (24 atoms, 48 k-points, further k-points of its own for the field's response): 36 s on 16 vCPUs (AMD EPYC).", "pydefect, finite-size charge corrections, 24 runs: 2 to 3 s each on 4 vCPUs, summing to 54 s.", "Its runs, timed or not, include those on the perfect crystal, and the semilocal search for the defect's structures."]}}